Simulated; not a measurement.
{"material": "amorphous Si₂Y₂O₇ on GaN", "family": "amorphous insulators on GaN and silicon carbide", "design": {"channel": "GaN", "host": "Si", "guest": "Y", "share": 0.5, "nitrogen": 0}, "what": "one periodic stack of amorphous Si₂Y₂O₇ and GaN(0001), with two interfaces", "formula": "Ga120Y20H18N120O79Si20", "method": "Quenched from the melt with the learned potential PET-MAD, and partly relaxed in r²SCAN with the channel's inner planes held. The barriers use this stack's line-up, HSE06 edges for the channel, and dielectric-dependent PBE0 edges for the vibrating glass. The channel is two mirrored halves, whose backs are capped with hydrogen and face each other across a gap.", "check_against_measurements": {"summary": "Barriers for holes were compared with 18 photoemission values from three groups, mostly of simple oxides on GaN. A change of insulator within one group's values was 0.63 eV off, against 1.03 eV for predicting no change, but among the metal oxides alone it was hardly better than predicting no change. Barriers for electrons failed the same check (1.6 eV off, no better than no change), and oxynitrides, the interface's own dipole and the other properties are unchecked.", "properties": {"barrier for holes": {"bar": "missed, with an error in a change of 0.63 eV, where 0.5 was allowed and predicting no change gives 1.03", "least_change_taken_as_resolved": "0.65 eV"}}, "failed": {"barrier for electrons": "an error in a change of 1.63 eV, against a bar of 0.50 and 1.60 for predicting no change"}}, "known_limit": "Against 12 measured cases on GaN and SiC, ten of this method's conduction edges were within about 0.8 eV, as often high as low. MgO's was about 3 eV too low, and that of an oxide of Al and Ti 1.5 eV too high. So a change in the barrier for electrons between insulators was no better than predicting none.", "caveats": ["By our own rule, a cell is partly crystallised if its cations' strongest Bragg peak is over half a perfect crystal's. Glassy ones have 0.15 to 0.4 of it, and some lie between.", "The hybrid's gaps of these glasses can miss those of real films by about 2 eV either way. Silica's is 9.9 eV against a measured 8.9 (Afanas'ev and Stesmans, 2000), and MgO's barriers on GaN are 2.3 eV for holes and 0.1 for electrons, against a measured 1.2 and 2.8 (Supardan and colleagues, 2019)."], "against_photoemission": "This very pair wasn't compared. In the check's SiO₂ on GaN, the barrier for holes is within 0.1 eV of the median of 2 series of measurements (whose values span 1.2 eV). This design may miss by another amount.", "quench_ps": 13.8, "partly_crystallised": false, "strongest_bragg_peak_of_the_cations": 0.229, "barriers_ev": {"electrons": 1.888, "holes": 2.251}, "r2scan_gap_at_one_k_point_ev": 2.259, "largest_force_left_ev_angstrom": 0.039, "structure_from_learned_potential": {"lattice_angstrom": [[9.567, 5.524, 0.0], [-9.567, 5.524, 0.0], [0.0, 0.0, 46.609]], "sites_fractional": [["Ga", 0.996, 0.4954, 0.6006], ["Ga", 0.1673, 0.8373, 0.6008], ["Ga", 0.997, 0.9991, 0.6045], ["Ga", 0.1658, 0.3379, 0.6045], ["Ga", 0.3336, 0.6767, 0.6006], ["Ga", 0.3326, 0.1674, 0.606], ["Ga", 0.4957, 0.4982, 0.6007], ["Ga", 0.6623, 0.8301, 0.5993], ["Ga", 0.5072, 0.0082, 0.6024], ["Ga", 0.6665, 0.3384, 0.6027], ["Ga", 0.8327, 0.6694, 0.6016], ["Ga", 0.8319, 0.16, 0.6001], ["N", 0.1612, 0.6653, 0.5878], ["N", 0.3367, 0.0044, 0.5889], ["N", 0.1646, 0.1692, 0.591], ["N", 0.3293, 0.5034, 0.5887], ["N", 0.5012, 0.8403, 0.5869], ["N", 0.4969, 0.331, 0.5887], ["N", 0.664, 0.6637, 0.5874], ["N", 0.8334, 0.9968, 0.5869], ["N", 0.6715, 0.1736, 0.5882], ["N", 0.8333, 0.5018, 0.5879], ["N", 0.9997, 0.8371, 0.5884], ["N", 0.9985, 0.33, 0.5886], ["Ga", 0.1658, 0.6666, 0.5461], ["Ga", 0.3344, 0.0016, 0.547], ["Ga", 0.1665, 0.1669, 0.548], ["Ga", 0.3324, 0.5, 0.5466], ["Ga", 0.5002, 0.8348, 0.5457], ["Ga", 0.4991, 0.332, 0.5469], ["Ga", 0.6665, 0.6659, 0.5459], ["Ga", 0.8342, 0.9995, 0.5458], ["Ga", 0.667, 0.1676, 0.5464], ["Ga", 0.8329, 0.4999, 0.5463], ["Ga", 0.9998, 0.8344, 0.5466], ["Ga", 0.0005, 0.3328, 0.5463], ["N", 0.0, 0.5, 0.5325], ["N", 0.1667, 0.8333, 0.5325], ["N", 0.0, 0.0, 0.5325], ["N", 0.1667, 0.3333, 0.5325], ["N", 0.3333, 0.6667, 0.5325], ["N", 0.3333, 0.1667, 0.5325], ["N", 0.5, 0.5, 0.5325], ["N", 0.6667, 0.8333, 0.5325], ["N", 0.5, 0.0, 0.5325], ["N", 0.6667, 0.3333, 0.5325], ["N", 0.8333, 0.6667, 0.5325], ["N", 0.8333, 0.1667, 0.5325], ["Ga", 0.0, 0.5, 0.4905], ["Ga", 0.1667, 0.8333, 0.4905], ["Ga", 0.0, 0.0, 0.4905], ["Ga", 0.1667, 0.3333, 0.4905], ["Ga", 0.3333, 0.6667, 0.4905], ["Ga", 0.3333, 0.1667, 0.4905], ["Ga", 0.5, 0.5, 0.4905], ["Ga", 0.6667, 0.8333, 0.4905], ["Ga", 0.5, 0.0, 0.4905], ["Ga", 0.6667, 0.3333, 0.4905], ["Ga", 0.8333, 0.6667, 0.4905], ["Ga", 0.8333, 0.1667, 0.4905], ["N", 0.1667, 0.6667, 0.4768], ["N", 0.3333, 1.0, 0.4768], ["N", 0.1667, 0.1667, 0.4768], ["N", 0.3333, 0.5, 0.4768], ["N", 0.5, 0.8333, 0.4768], ["N", 0.5, 0.3333, 0.4768], ["N", 0.6667, 0.6667, 0.4768], ["N", 0.8333, 1.0, 0.4768], ["N", 0.6667, 0.1667, 0.4768], ["N", 0.8333, 0.5, 0.4768], ["N", 0.0, 0.8333, 0.4768], ["N", 1.0, 0.3333, 0.4768], ["Ga", 0.1667, 0.6667, 0.4348], ["Ga", 0.3333, 1.0, 0.4348], ["Ga", 0.1667, 0.1667, 0.4348], ["Ga", 0.3333, 0.5, 0.4348], ["Ga", 0.5, 0.8333, 0.4348], ["Ga", 0.5, 0.3333, 0.4348], ["Ga", 0.6667, 0.6667, 0.4348], ["Ga", 0.8333, 1.0, 0.4348], ["Ga", 0.6667, 0.1667, 0.4348], ["Ga", 0.8333, 0.5, 0.4348], ["Ga", 0.0, 0.8333, 0.4348], ["Ga", 1.0, 0.3333, 0.4348], ["N", 0.0, 0.5, 0.4211], ["N", 0.1667, 0.8333, 0.4211], ["N", 0.0, 0.0, 0.4211], ["N", 0.1667, 0.3333, 0.4211], ["N", 0.3333, 0.6667, 0.4211], ["N", 0.3333, 0.1667, 0.4211], ["N", 0.5, 0.5, 0.4211], ["N", 0.6667, 0.8333, 0.4211], ["N", 0.5, 0.0, 0.4211], ["N", 0.6667, 0.3333, 0.4211], ["N", 0.8333, 0.6667, 0.4211], ["N", 0.8333, 0.1667, 0.4211], ["Ga", 0.0, 0.5, 0.3791], ["Ga", 0.1667, 0.8333, 0.3791], ["Ga", 0.0, 0.0, 0.3791], ["Ga", 0.1667, 0.3333, 0.3791], ["Ga", 0.3333, 0.6667, 0.3791], ["Ga", 0.3333, 0.1667, 0.3791], ["Ga", 0.5, 0.5, 0.3791], ["Ga", 0.6667, 0.8333, 0.3791], ["Ga", 0.5, 0.0, 0.3791], ["Ga", 0.6667, 0.3333, 0.3791], ["Ga", 0.8333, 0.6667, 0.3791], ["Ga", 0.8333, 0.1667, 0.3791], ["N", 0.1667, 0.6667, 0.3654], ["N", 0.3333, 1.0, 0.3654], ["N", 0.1667, 0.1667, 0.3654], ["N", 0.3333, 0.5, 0.3654], ["N", 0.5, 0.8333, 0.3654], ["N", 0.5, 0.3333, 0.3654], ["N", 0.6667, 0.6667, 0.3654], ["N", 0.8333, 1.0, 0.3654], ["N", 0.6667, 0.1667, 0.3654], ["N", 0.8333, 0.5, 0.3654], ["N", 0.0, 0.8333, 0.3654], ["N", 1.0, 0.3333, 0.3654], ["H", 0.3333, 1.0, 0.3435], ["H", 0.1667, 0.1667, 0.3435], ["H", 0.3333, 0.5, 0.3435], ["H", 0.5, 0.8333, 0.3435], ["H", 0.6667, 0.6667, 0.3435], ["H", 0.6667, 0.1667, 0.3435], ["H", 0.8333, 0.5, 0.3435], ["H", 0.0, 0.8333, 0.3435], ["H", 1.0, 0.3333, 0.3435], ["Ga", 0.9971, 0.4956, 0.9978], ["Ga", 0.1629, 0.8282, 0.9975], ["Ga", 0.9956, 0.9936, 0.9992], ["Ga", 0.1595, 0.3237, 0.0022], ["Ga", 0.3311, 0.6644, 0.9986], ["Ga", 0.3296, 0.1635, 0.9997], ["Ga", 0.4971, 0.4968, 0.0056], ["Ga", 0.6645, 0.8306, 0.9997], ["Ga", 0.4976, 0.9981, 0.9996], ["Ga", 0.665, 0.33, 0.0015], ["Ga", 0.8335, 0.6635, 0.0044], ["Ga", 0.8269, 0.1629, 0.9992], ["N", 0.1644, 0.6611, 0.0128], ["N", 0.3306, 0.9971, 0.0126], ["N", 0.1613, 0.1583, 0.0146], ["N", 0.3289, 0.4962, 0.0133], ["N", 0.4975, 0.8306, 0.0129], ["N", 0.4973, 0.3308, 0.0143], ["N", 0.6624, 0.6628, 0.0154], ["N", 0.8303, 0.9989, 0.0134], ["N", 0.6626, 0.1616, 0.0149], ["N", 0.8325, 0.4949, 0.0145], ["N", 0.0023, 0.8322, 0.0149], ["N", 0.9948, 0.329, 0.0133], ["Ga", 0.166, 0.6661, 0.0547], ["Ga", 0.3327, 0.999, 0.0549], ["Ga", 0.1657, 0.1646, 0.0559], ["Ga", 0.3318, 0.5003, 0.0562], ["Ga", 0.4999, 0.8334, 0.0551], ["Ga", 0.4997, 0.3318, 0.0564], ["Ga", 0.6668, 0.6675, 0.0569], ["Ga", 0.8336, 0.0006, 0.0552], ["Ga", 0.6664, 0.1653, 0.0559], ["Ga", 0.834, 0.4988, 0.056], ["Ga", 0.0022, 0.8348, 0.0559], ["Ga", 0.9982, 0.3329, 0.0553], ["N", 0.0, 0.5, 0.0695], ["N", 0.1667, 0.8333, 0.0695], ["N", 0.0, 0.0, 0.0695], ["N", 0.1667, 0.3333, 0.0695], ["N", 0.3333, 0.6667, 0.0695], ["N", 0.3333, 0.1667, 0.0695], ["N", 0.5, 0.5, 0.0695], ["N", 0.6667, 0.8333, 0.0695], ["N", 0.5, 0.0, 0.0695], ["N", 0.6667, 0.3333, 0.0695], ["N", 0.8333, 0.6667, 0.0695], ["N", 0.8333, 0.1667, 0.0695], ["Ga", 0.0, 0.5, 0.1114], ["Ga", 0.1667, 0.8333, 0.1114], ["Ga", 0.0, 0.0, 0.1114], ["Ga", 0.1667, 0.3333, 0.1114], ["Ga", 0.3333, 0.6667, 0.1114], ["Ga", 0.3333, 0.1667, 0.1114], ["Ga", 0.5, 0.5, 0.1114], ["Ga", 0.6667, 0.8333, 0.1114], ["Ga", 0.5, 0.0, 0.1114], ["Ga", 0.6667, 0.3333, 0.1114], ["Ga", 0.8333, 0.6667, 0.1114], ["Ga", 0.8333, 0.1667, 0.1114], ["N", 0.1667, 0.6667, 0.1252], ["N", 0.3333, 1.0, 0.1252], ["N", 0.1667, 0.1667, 0.1252], ["N", 0.3333, 0.5, 0.1252], ["N", 0.5, 0.8333, 0.1252], ["N", 0.5, 0.3333, 0.1252], ["N", 0.6667, 0.6667, 0.1252], ["N", 0.8333, 1.0, 0.1252], ["N", 0.6667, 0.1667, 0.1252], ["N", 0.8333, 0.5, 0.1252], ["N", 0.0, 0.8333, 0.1252], ["N", 1.0, 0.3333, 0.1252], ["Ga", 0.1667, 0.6667, 0.1672], ["Ga", 0.3333, 1.0, 0.1672], ["Ga", 0.1667, 0.1667, 0.1672], ["Ga", 0.3333, 0.5, 0.1672], ["Ga", 0.5, 0.8333, 0.1672], ["Ga", 0.5, 0.3333, 0.1672], ["Ga", 0.6667, 0.6667, 0.1672], ["Ga", 0.8333, 1.0, 0.1672], ["Ga", 0.6667, 0.1667, 0.1672], ["Ga", 0.8333, 0.5, 0.1672], ["Ga", 0.0, 0.8333, 0.1672], ["Ga", 1.0, 0.3333, 0.1672], ["N", 0.0, 0.5, 0.1809], ["N", 0.1667, 0.8333, 0.1809], ["N", 0.0, 0.0, 0.1809], ["N", 0.1667, 0.3333, 0.1809], ["N", 0.3333, 0.6667, 0.1809], ["N", 0.3333, 0.1667, 0.1809], ["N", 0.5, 0.5, 0.1809], ["N", 0.6667, 0.8333, 0.1809], ["N", 0.5, 0.0, 0.1809], ["N", 0.6667, 0.3333, 0.1809], ["N", 0.8333, 0.6667, 0.1809], ["N", 0.8333, 0.1667, 0.1809], ["Ga", 0.0, 0.5, 0.2229], ["Ga", 0.1667, 0.8333, 0.2229], ["Ga", 0.0, 0.0, 0.2229], ["Ga", 0.1667, 0.3333, 0.2229], ["Ga", 0.3333, 0.6667, 0.2229], ["Ga", 0.3333, 0.1667, 0.2229], ["Ga", 0.5, 0.5, 0.2229], ["Ga", 0.6667, 0.8333, 0.2229], ["Ga", 0.5, 0.0, 0.2229], ["Ga", 0.6667, 0.3333, 0.2229], ["Ga", 0.8333, 0.6667, 0.2229], ["Ga", 0.8333, 0.1667, 0.2229], ["N", 0.1667, 0.6667, 0.2366], ["N", 0.3333, 1.0, 0.2366], ["N", 0.1667, 0.1667, 0.2366], ["N", 0.3333, 0.5, 0.2366], ["N", 0.5, 0.8333, 0.2366], ["N", 0.5, 0.3333, 0.2366], ["N", 0.6667, 0.6667, 0.2366], ["N", 0.8333, 1.0, 0.2366], ["N", 0.6667, 0.1667, 0.2366], ["N", 0.8333, 0.5, 0.2366], ["N", 0.0, 0.8333, 0.2366], ["N", 1.0, 0.3333, 0.2366], ["H", 0.3333, 1.0, 0.2585], ["H", 0.1667, 0.1667, 0.2585], ["H", 0.3333, 0.5, 0.2585], ["H", 0.5, 0.8333, 0.2585], ["H", 0.6667, 0.6667, 0.2585], ["H", 0.6667, 0.1667, 0.2585], ["H", 0.8333, 0.5, 0.2585], ["H", 0.0, 0.8333, 0.2585], ["H", 1.0, 0.3333, 0.2585], ["O", 0.8201, 0.12, 0.6405], ["O", 0.7561, 0.9514, 0.687], ["O", 0.5287, 0.3312, 0.7005], ["Si", 0.0637, 0.4155, 0.6648], ["O", 0.1262, 0.7144, 0.9044], ["O", 0.9846, 0.482, 0.9585], ["Y", 0.6529, 0.5168, 0.6668], ["Si", 0.6516, 0.1693, 0.949], ["O", 0.8406, 0.5738, 0.6956], ["Y", 0.7176, 0.2135, 0.6656], ["Y", 0.0103, 0.6649, 0.6631], ["O", 0.6461, 0.1853, 0.9145], ["Si", 0.8248, 0.8104, 0.9507], ["Si", 0.8442, 0.5817, 0.7297], ["O", 0.3593, 0.6752, 0.9592], ["O", 0.0221, 0.9065, 0.8762], ["O", 0.9875, 0.1559, 0.7514], ["Si", 0.3636, 0.5739, 0.9331], ["Y", 0.247, 0.6695, 0.7258], ["Y", 0.9071, 0.9292, 0.7424], ["O", 0.3191, 0.163, 0.6446], ["O", 0.143, 0.435, 0.7356], ["O", 0.4594, 0.7955, 0.6984], ["Si", 0.8846, 0.8344, 0.8563], ["O", 0.7061, 0.6139, 0.8009], ["Si", 0.2575, 0.6316, 0.81], ["O", 0.3721, 0.9418, 0.8847], ["O", 0.9875, 0.6791, 0.787], ["O", 0.5363, 0.0434, 0.6421], ["O", 0.185, 0.2917, 0.7935], ["O", 0.6772, 0.3538, 0.6424], ["Y", 0.3223, 0.8318, 0.9284], ["O", 0.3251, 0.1922, 0.9616], ["Si", 0.8623, 0.6492, 0.8102], ["O", 0.1449, 0.4723, 0.8223], ["O", 0.7113, 0.1805, 0.7745], ["O", 0.4986, 0.1987, 0.7524], ["O", 0.1684, 0.5587, 0.6827], ["O", 0.5836, 0.2613, 0.809], ["O", 0.9829, 0.4687, 0.6418], ["O", 0.939, 0.1905, 0.8171], ["O", 0.1647, 0.7833, 0.6982], ["O", 0.4857, 0.6712, 0.9114], ["O", 0.7992, 0.1735, 0.9591], ["Y", 0.1619, 0.8222, 0.8653], ["Y", 0.6135, 0.4376, 0.8382], ["Si", 0.5563, 0.1559, 0.7807], ["O", 0.8158, 0.7543, 0.9186], ["O", 0.4837, 0.4944, 0.64], ["O", 0.6692, 0.8371, 0.736], ["Y", 0.4904, 0.052, 0.846], ["O", 0.2632, 0.2745, 0.7438], ["Si", 0.1101, 0.308, 0.8217], ["O", 0.4148, 0.6661, 0.8059], ["O", 0.842, 0.9496, 0.8467], ["O", 0.4028, 0.4526, 0.9453], ["O", 0.205, 0.2266, 0.9143], ["O", 0.6913, 0.2229, 0.7131], ["O", 0.1656, 0.8085, 0.9591], ["O", 0.7405, 0.4654, 0.9058], ["Si", 0.2709, 0.283, 0.9451], ["Y", 0.2973, 0.1986, 0.6866], ["O", 0.2803, 0.0352, 0.8392], ["O", 0.6668, 0.2769, 0.8619], ["Y", 0.2112, 0.919, 0.7945], ["O", 0.0996, 0.9851, 0.7145], ["O", 0.1944, 0.6383, 0.7768], ["O", 0.898, 0.3567, 0.8953], ["O", 0.956, 0.797, 0.8275], ["Si", 0.8023, 0.0174, 0.8201], ["O", 0.9423, 0.4109, 0.7807], ["Y", 0.2567, 0.1858, 0.8724], ["O", 0.4683, 0.3819, 0.8718], ["Y", 0.5843, 0.7055, 0.7767], ["O", 0.6695, 0.8367, 0.6385], ["O", 0.3093, 0.4063, 0.6975], ["O", 0.1696, 0.8372, 0.6401], ["Y", 0.9004, 0.2886, 0.7374], ["O", 0.349, 0.7186, 0.6388], ["O", 0.8442, 0.7124, 0.7436], ["Si", 0.2848, 0.4245, 0.7311], ["O", 0.2287, 0.8699, 0.7482], ["O", 0.6824, 0.8035, 0.9619], ["O", 0.7442, 0.6809, 0.8619], ["O", 0.4383, 0.0085, 0.7943], ["O", 0.5974, 0.6668, 0.6894], ["Y", 0.3582, 0.8938, 0.6643], ["O", 0.6476, 0.3005, 0.9632], ["Si", 0.1356, 0.1864, 0.7664], ["Y", 0.8052, 0.2967, 0.8175], ["O", 0.2122, 0.5019, 0.9191], ["O", 0.8358, 0.658, 0.6408], ["O", 0.1618, 0.3752, 0.6451], ["O", 0.7682, 0.9196, 0.7919], ["O", 0.1058, 0.0314, 0.7748], ["Si", 0.2066, 0.9246, 0.7174], ["O", 0.1472, 0.2949, 0.9632], ["O", 0.96, 0.956, 0.9608], ["O", 0.8401, 0.5143, 0.8283], ["O", 0.3495, 0.0369, 0.7009], ["O", 0.9916, 0.5729, 0.738], ["Y", 0.0145, 0.3364, 0.9303], ["O", 0.8366, 0.6775, 0.9658], ["O", 0.5157, 0.0177, 0.9591], ["O", 0.1575, 0.2711, 0.8504], ["O", 0.9533, 0.9831, 0.644], ["O", 0.7201, 0.435, 0.7427], ["O", 0.4056, 0.5712, 0.7449], ["Si", 0.7393, 0.3249, 0.8942], ["Y", 0.6169, 0.5824, 0.9009], ["Si", 0.8047, 0.9696, 0.652], ["O", 0.9435, 0.3081, 0.6868], ["Si", 0.601, 0.2909, 0.726], ["O", 0.2335, 0.7485, 0.8266], ["Y", 0.3863, 0.5829, 0.6654], ["Si", 0.6176, 0.8107, 0.7026], ["O", 0.6857, 0.0572, 0.8305], ["Y", 0.9471, 0.6251, 0.931], ["Si", 0.0263, 0.57, 0.7723]]}, "structure_after_r2scan": {"lattice_angstrom": [[9.567, 5.524, 0.0], [-9.567, 5.524, 0.0], [0.0, 0.0, 46.609]], "sites_fractional": [["Ga", 0.9994, 0.4975, 0.6007], ["Ga", 0.1712, 0.8394, 0.6008], ["Ga", 0.9995, 0.0008, 0.604], ["Ga", 0.1696, 0.3401, 0.6044], ["Ga", 0.3372, 0.678, 0.6005], ["Ga", 0.3355, 0.1695, 0.6057], ["Ga", 0.5003, 0.5003, 0.6008], ["Ga", 0.6655, 0.8322, 0.599], ["Ga", 0.5106, 0.0102, 0.6024], ["Ga", 0.6697, 0.3397, 0.6027], ["Ga", 0.8367, 0.6708, 0.6017], ["Ga", 0.835, 0.1625, 0.5998], ["N", 0.1645, 0.667, 0.5879], ["N", 0.3401, 0.0065, 0.5889], ["N", 0.1673, 0.1709, 0.5909], ["N", 0.3335, 0.505, 0.5887], ["N", 0.5044, 0.8423, 0.5867], ["N", 0.5003, 0.3328, 0.5887], ["N", 0.6684, 0.6662, 0.5874], ["N", 0.8361, 0.999, 0.5867], ["N", 0.6744, 0.1752, 0.5881], ["N", 0.8366, 0.5032, 0.5879], ["N", 0.0032, 0.8389, 0.5885], ["N", 0.002, 0.3323, 0.5886], ["Ga", 0.1662, 0.6668, 0.5461], ["Ga", 0.3349, 0.0019, 0.547], ["Ga", 0.1669, 0.1672, 0.5479], ["Ga", 0.3329, 0.5002, 0.5466], ["Ga", 0.5006, 0.8352, 0.5456], ["Ga", 0.4996, 0.3322, 0.5469], ["Ga", 0.6671, 0.6662, 0.5459], ["Ga", 0.8344, 0.9998, 0.5456], ["Ga", 0.6673, 0.1679, 0.5463], ["Ga", 0.8333, 0.5002, 0.5463], ["Ga", 0.0002, 0.8345, 0.5466], ["Ga", 0.0009, 0.3332, 0.5464], ["N", 0.0, 0.5, 0.5325], ["N", 0.1667, 0.8333, 0.5325], ["N", 0.0, 0.0, 0.5325], ["N", 0.1667, 0.3333, 0.5325], ["N", 0.3333, 0.6667, 0.5325], ["N", 0.3333, 0.1667, 0.5325], ["N", 0.5, 0.5, 0.5325], ["N", 0.6667, 0.8333, 0.5325], ["N", 0.5, 0.0, 0.5325], ["N", 0.6667, 0.3333, 0.5325], ["N", 0.8333, 0.6667, 0.5325], ["N", 0.8333, 0.1667, 0.5325], ["Ga", 0.0, 0.5, 0.4905], ["Ga", 0.1667, 0.8333, 0.4905], ["Ga", 0.0, 0.0, 0.4905], ["Ga", 0.1667, 0.3333, 0.4905], ["Ga", 0.3333, 0.6667, 0.4905], ["Ga", 0.3333, 0.1667, 0.4905], ["Ga", 0.5, 0.5, 0.4905], ["Ga", 0.6667, 0.8333, 0.4905], ["Ga", 0.5, 0.0, 0.4905], ["Ga", 0.6667, 0.3333, 0.4905], ["Ga", 0.8333, 0.6667, 0.4905], ["Ga", 0.8333, 0.1667, 0.4905], ["N", 0.1667, 0.6667, 0.4768], ["N", 0.3333, 1.0, 0.4768], ["N", 0.1667, 0.1667, 0.4768], ["N", 0.3333, 0.5, 0.4768], ["N", 0.5, 0.8333, 0.4768], ["N", 0.5, 0.3333, 0.4768], ["N", 0.6667, 0.6667, 0.4768], ["N", 0.8333, 1.0, 0.4768], ["N", 0.6667, 0.1667, 0.4768], ["N", 0.8333, 0.5, 0.4768], ["N", 0.0, 0.8333, 0.4768], ["N", 1.0, 0.3333, 0.4768], ["Ga", 0.1667, 0.6667, 0.4348], ["Ga", 0.3333, 1.0, 0.4348], ["Ga", 0.1667, 0.1667, 0.4348], ["Ga", 0.3333, 0.5, 0.4348], ["Ga", 0.5, 0.8333, 0.4348], ["Ga", 0.5, 0.3333, 0.4348], ["Ga", 0.6667, 0.6667, 0.4348], ["Ga", 0.8333, 1.0, 0.4348], ["Ga", 0.6667, 0.1667, 0.4348], ["Ga", 0.8333, 0.5, 0.4348], ["Ga", 0.0, 0.8333, 0.4348], ["Ga", 1.0, 0.3333, 0.4348], ["N", 0.0, 0.5, 0.4211], ["N", 0.1667, 0.8333, 0.4211], ["N", 0.0, 0.0, 0.4211], ["N", 0.1667, 0.3333, 0.4211], ["N", 0.3333, 0.6667, 0.4211], ["N", 0.3333, 0.1667, 0.4211], ["N", 0.5, 0.5, 0.4211], ["N", 0.6667, 0.8333, 0.4211], ["N", 0.5, 0.0, 0.4211], ["N", 0.6667, 0.3333, 0.4211], ["N", 0.8333, 0.6667, 0.4211], ["N", 0.8333, 0.1667, 0.4211], ["Ga", 0.0, 0.5, 0.3791], ["Ga", 0.1667, 0.8333, 0.3791], ["Ga", 0.0, 0.0, 0.3791], ["Ga", 0.1667, 0.3333, 0.3791], ["Ga", 0.3333, 0.6667, 0.3791], ["Ga", 0.3333, 0.1667, 0.3791], ["Ga", 0.5, 0.5, 0.3791], ["Ga", 0.6667, 0.8333, 0.3791], ["Ga", 0.5, 0.0, 0.3791], ["Ga", 0.6667, 0.3333, 0.3791], ["Ga", 0.8333, 0.6667, 0.3791], ["Ga", 0.8333, 0.1667, 0.3791], ["N", 0.1667, 0.6667, 0.3654], ["N", 0.3333, 1.0, 0.3654], ["N", 0.1667, 0.1667, 0.3654], ["N", 0.3333, 0.5, 0.3654], ["N", 0.5, 0.8333, 0.3654], ["N", 0.5, 0.3333, 0.3654], ["N", 0.6667, 0.6667, 0.3654], ["N", 0.8333, 1.0, 0.3654], ["N", 0.6667, 0.1667, 0.3654], ["N", 0.8333, 0.5, 0.3654], ["N", 0.0, 0.8333, 0.3654], ["N", 1.0, 0.3333, 0.3654], ["H", 0.3333, 1.0, 0.3435], ["H", 0.1667, 0.1667, 0.3435], ["H", 0.3333, 0.5, 0.3435], ["H", 0.5, 0.8333, 0.3435], ["H", 0.6667, 0.6667, 0.3435], ["H", 0.6667, 0.1667, 0.3435], ["H", 0.8333, 0.5, 0.3435], ["H", 0.0, 0.8333, 0.3435], ["H", 1.0, 0.3333, 0.3435], ["Ga", 0.9975, 0.4978, 0.998], ["Ga", 0.1632, 0.8295, 0.9977], ["Ga", 0.9967, 0.995, 0.9993], ["Ga", 0.1592, 0.323, 0.0021], ["Ga", 0.3325, 0.6663, 0.9994], ["Ga", 0.3305, 0.1627, 0.0015], ["Ga", 0.4913, 0.4944, 0.0005], ["Ga", 0.6656, 0.8309, 0.9994], ["Ga", 0.4996, 0.0003, 0.9997], ["Ga", 0.6642, 0.3319, 0.0014], ["Ga", 0.8312, 0.6638, 0.0039], ["Ga", 0.8271, 0.1636, 0.9994], ["N", 0.1652, 0.6631, 0.0128], ["N", 0.3315, 0.9958, 0.013], ["N", 0.1616, 0.1588, 0.015], ["N", 0.3271, 0.4963, 0.0133], ["N", 0.4997, 0.833, 0.0129], ["N", 0.4974, 0.3335, 0.0141], ["N", 0.658, 0.6599, 0.0141], ["N", 0.831, 0.9997, 0.0133], ["N", 0.6635, 0.1638, 0.0147], ["N", 0.8328, 0.4965, 0.0142], ["N", 0.0014, 0.8321, 0.0147], ["N", 0.9952, 0.33, 0.013], ["Ga", 0.1661, 0.6664, 0.0548], ["Ga", 0.3328, 0.9986, 0.0552], ["Ga", 0.1654, 0.1647, 0.0562], ["Ga", 0.3327, 0.5001, 0.0557], ["Ga", 0.5004, 0.8338, 0.0552], ["Ga", 0.5, 0.3339, 0.056], ["Ga", 0.665, 0.6659, 0.056], ["Ga", 0.8335, 0.0005, 0.0552], ["Ga", 0.6663, 0.1657, 0.056], ["Ga", 0.834, 0.4992, 0.0559], ["Ga", 0.0019, 0.8346, 0.0558], ["Ga", 0.9986, 0.3331, 0.0553], ["N", 0.0, 0.5, 0.0695], ["N", 0.1667, 0.8333, 0.0695], ["N", 0.0, 0.0, 0.0695], ["N", 0.1667, 0.3333, 0.0695], ["N", 0.3333, 0.6667, 0.0695], ["N", 0.3333, 0.1667, 0.0695], ["N", 0.5, 0.5, 0.0695], ["N", 0.6667, 0.8333, 0.0695], ["N", 0.5, 0.0, 0.0695], ["N", 0.6667, 0.3333, 0.0695], ["N", 0.8333, 0.6667, 0.0695], ["N", 0.8333, 0.1667, 0.0695], ["Ga", 0.0, 0.5, 0.1114], ["Ga", 0.1667, 0.8333, 0.1114], ["Ga", 0.0, 0.0, 0.1114], ["Ga", 0.1667, 0.3333, 0.1114], ["Ga", 0.3333, 0.6667, 0.1114], ["Ga", 0.3333, 0.1667, 0.1114], ["Ga", 0.5, 0.5, 0.1114], ["Ga", 0.6667, 0.8333, 0.1114], ["Ga", 0.5, 0.0, 0.1114], ["Ga", 0.6667, 0.3333, 0.1114], ["Ga", 0.8333, 0.6667, 0.1114], ["Ga", 0.8333, 0.1667, 0.1114], ["N", 0.1667, 0.6667, 0.1252], ["N", 0.3333, 1.0, 0.1252], ["N", 0.1667, 0.1667, 0.1252], ["N", 0.3333, 0.5, 0.1252], ["N", 0.5, 0.8333, 0.1252], ["N", 0.5, 0.3333, 0.1252], ["N", 0.6667, 0.6667, 0.1252], ["N", 0.8333, 1.0, 0.1252], ["N", 0.6667, 0.1667, 0.1252], ["N", 0.8333, 0.5, 0.1252], ["N", 0.0, 0.8333, 0.1252], ["N", 1.0, 0.3333, 0.1252], ["Ga", 0.1667, 0.6667, 0.1672], ["Ga", 0.3333, 1.0, 0.1672], ["Ga", 0.1667, 0.1667, 0.1672], ["Ga", 0.3333, 0.5, 0.1672], ["Ga", 0.5, 0.8333, 0.1672], ["Ga", 0.5, 0.3333, 0.1672], ["Ga", 0.6667, 0.6667, 0.1672], ["Ga", 0.8333, 1.0, 0.1672], ["Ga", 0.6667, 0.1667, 0.1672], ["Ga", 0.8333, 0.5, 0.1672], ["Ga", 0.0, 0.8333, 0.1672], ["Ga", 1.0, 0.3333, 0.1672], ["N", 0.0, 0.5, 0.1809], ["N", 0.1667, 0.8333, 0.1809], ["N", 0.0, 0.0, 0.1809], ["N", 0.1667, 0.3333, 0.1809], ["N", 0.3333, 0.6667, 0.1809], ["N", 0.3333, 0.1667, 0.1809], ["N", 0.5, 0.5, 0.1809], ["N", 0.6667, 0.8333, 0.1809], ["N", 0.5, 0.0, 0.1809], ["N", 0.6667, 0.3333, 0.1809], ["N", 0.8333, 0.6667, 0.1809], ["N", 0.8333, 0.1667, 0.1809], ["Ga", 0.0, 0.5, 0.2229], ["Ga", 0.1667, 0.8333, 0.2229], ["Ga", 0.0, 0.0, 0.2229], ["Ga", 0.1667, 0.3333, 0.2229], ["Ga", 0.3333, 0.6667, 0.2229], ["Ga", 0.3333, 0.1667, 0.2229], ["Ga", 0.5, 0.5, 0.2229], ["Ga", 0.6667, 0.8333, 0.2229], ["Ga", 0.5, 0.0, 0.2229], ["Ga", 0.6667, 0.3333, 0.2229], ["Ga", 0.8333, 0.6667, 0.2229], ["Ga", 0.8333, 0.1667, 0.2229], ["N", 0.1667, 0.6667, 0.2366], ["N", 0.3333, 1.0, 0.2366], ["N", 0.1667, 0.1667, 0.2366], ["N", 0.3333, 0.5, 0.2366], ["N", 0.5, 0.8333, 0.2366], ["N", 0.5, 0.3333, 0.2366], ["N", 0.6667, 0.6667, 0.2366], ["N", 0.8333, 1.0, 0.2366], ["N", 0.6667, 0.1667, 0.2366], ["N", 0.8333, 0.5, 0.2366], ["N", 0.0, 0.8333, 0.2366], ["N", 1.0, 0.3333, 0.2366], ["H", 0.3333, 1.0, 0.2585], ["H", 0.1667, 0.1667, 0.2585], ["H", 0.3333, 0.5, 0.2585], ["H", 0.5, 0.8333, 0.2585], ["H", 0.6667, 0.6667, 0.2585], ["H", 0.6667, 0.1667, 0.2585], ["H", 0.8333, 0.5, 0.2585], ["H", 0.0, 0.8333, 0.2585], ["H", 1.0, 0.3333, 0.2585], ["O", 0.8253, 0.1257, 0.64], ["O", 0.7623, 0.9618, 0.6864], ["O", 0.5464, 0.3345, 0.7005], ["Si", 0.076, 0.4236, 0.6646], ["O", 0.1451, 0.7175, 0.9045], ["O", 0.9908, 0.4906, 0.9584], ["Y", 0.6639, 0.5211, 0.6673], ["Si", 0.6573, 0.1761, 0.9489], ["O", 0.852, 0.5767, 0.696], ["Y", 0.7246, 0.2174, 0.6663], ["Y", 0.0204, 0.6711, 0.6636], ["O", 0.6563, 0.1943, 0.9143], ["Si", 0.8293, 0.8154, 0.9504], ["Si", 0.86, 0.5884, 0.7301], ["O", 0.3703, 0.6845, 0.9598], ["O", 0.0442, 0.9092, 0.8765], ["O", 0.0142, 0.1685, 0.7519], ["Si", 0.3768, 0.5728, 0.9368], ["Y", 0.2628, 0.6787, 0.7257], ["Y", 0.9267, 0.9388, 0.7453], ["O", 0.3276, 0.171, 0.6445], ["O", 0.1652, 0.4453, 0.7351], ["O", 0.473, 0.801, 0.6987], ["Si", 0.9095, 0.8442, 0.8561], ["O", 0.7283, 0.6236, 0.8003], ["Si", 0.278, 0.6396, 0.8098], ["O", 0.3937, 0.9422, 0.8851], ["O", 0.0075, 0.6872, 0.7869], ["O", 0.5421, 0.0472, 0.6419], ["O", 0.2133, 0.3043, 0.7941], ["O", 0.6851, 0.3562, 0.6423], ["Y", 0.335, 0.8403, 0.9294], ["O", 0.3281, 0.1837, 0.9631], ["Si", 0.8839, 0.6585, 0.8103], ["O", 0.1676, 0.4808, 0.8224], ["O", 0.7329, 0.1855, 0.7742], ["O", 0.5169, 0.2013, 0.7525], ["O", 0.1819, 0.5673, 0.6823], ["O", 0.605, 0.2658, 0.8082], ["O", 0.9931, 0.4758, 0.6419], ["O", 0.9641, 0.2006, 0.8164], ["O", 0.1752, 0.79, 0.6986], ["O", 0.4984, 0.6515, 0.9141], ["O", 0.8035, 0.1785, 0.9592], ["Y", 0.1856, 0.828, 0.8655], ["Y", 0.6321, 0.4414, 0.8357], ["Si", 0.5778, 0.1593, 0.7804], ["O", 0.8292, 0.7658, 0.9179], ["O", 0.4976, 0.5026, 0.6399], ["O", 0.6891, 0.8478, 0.7361], ["Y", 0.5132, 0.055, 0.8464], ["O", 0.288, 0.287, 0.744], ["Si", 0.1341, 0.3172, 0.8221], ["O", 0.4356, 0.6751, 0.8054], ["O", 0.872, 0.9629, 0.8464], ["O", 0.4091, 0.4554, 0.9556], ["O", 0.2552, 0.2478, 0.9147], ["O", 0.7129, 0.2345, 0.7139], ["O", 0.1688, 0.8122, 0.9588], ["O", 0.7657, 0.4754, 0.9043], ["Si", 0.2812, 0.2821, 0.9477], ["Y", 0.313, 0.2058, 0.6868], ["O", 0.307, 0.0436, 0.8398], ["O", 0.6846, 0.2822, 0.8612], ["Y", 0.2341, 0.9282, 0.7947], ["O", 0.1162, 0.9947, 0.7158], ["O", 0.2127, 0.6436, 0.7767], ["O", 0.9111, 0.3496, 0.8943], ["O", 0.9795, 0.8071, 0.827], ["Si", 0.8304, 0.0284, 0.8197], ["O", 0.9616, 0.4174, 0.7809], ["Y", 0.2876, 0.1999, 0.8724], ["O", 0.4929, 0.3958, 0.8696], ["Y", 0.6051, 0.7146, 0.7763], ["O", 0.6734, 0.8424, 0.6381], ["O", 0.3314, 0.4169, 0.6974], ["O", 0.1791, 0.841, 0.6399], ["Y", 0.9224, 0.2968, 0.7371], ["O", 0.3586, 0.7223, 0.6385], ["O", 0.8657, 0.7228, 0.7435], ["Si", 0.3077, 0.4359, 0.7311], ["O", 0.2475, 0.878, 0.7484], ["O", 0.6883, 0.8118, 0.9612], ["O", 0.767, 0.6924, 0.8606], ["O", 0.4605, 0.0123, 0.7944], ["O", 0.6153, 0.6778, 0.6892], ["Y", 0.3669, 0.8956, 0.6644], ["O", 0.6525, 0.3068, 0.9629], ["Si", 0.1619, 0.1989, 0.7669], ["Y", 0.8266, 0.3029, 0.8176], ["O", 0.2262, 0.4913, 0.9227], ["O", 0.8449, 0.6603, 0.6408], ["O", 0.1721, 0.3821, 0.6446], ["O", 0.7999, 0.9314, 0.7913], ["O", 0.1331, 0.045, 0.7758], ["Si", 0.2217, 0.9325, 0.7179], ["O", 0.1443, 0.2802, 0.9629], ["O", 0.966, 0.9591, 0.9607], ["O", 0.8601, 0.5219, 0.828], ["O", 0.3629, 0.0419, 0.7005], ["O", 0.0063, 0.5772, 0.7383], ["Y", 0.0182, 0.3411, 0.9321], ["O", 0.837, 0.6796, 0.9651], ["O", 0.5209, 0.0238, 0.9588], ["O", 0.1775, 0.2762, 0.8508], ["O", 0.9558, 0.9856, 0.6434], ["O", 0.7328, 0.4449, 0.7436], ["O", 0.4286, 0.5819, 0.7449], ["Si", 0.7572, 0.3303, 0.8936], ["Y", 0.6403, 0.5881, 0.8986], ["Si", 0.809, 0.9751, 0.6517], ["O", 0.9574, 0.3147, 0.6866], ["Si", 0.6196, 0.2989, 0.7266], ["O", 0.2542, 0.7565, 0.8262], ["Y", 0.4022, 0.5924, 0.6654], ["Si", 0.6327, 0.8194, 0.703], ["O", 0.7109, 0.0642, 0.8298], ["Y", 0.9671, 0.6449, 0.9316], ["Si", 0.0444, 0.5763, 0.7725]]}, "definitions": "The barrier for holes is the channel's valence edge less the insulator's, and that for electrons is the insulator's conduction edge less the channel's. By our own rule, the glass's valence edge passes over one filled level for every 20 anions, which in oxides usually puts it 0.2 to 0.7 eV under the highest, and with nitrogen can put it further. Its conduction edge passes over up to as many empty levels that are spread over fewer than ten atoms.", "run_times": ["r²SCAN and HSE06 on the channel's crystal (4 atoms): 11 s on 16 vCPUs (Intel Xeon).", "melt, quench and vibrations of the glass with PET-MAD, 6 runs (110 atoms): 1,613 to 2,934 s each on 4 vCPUs (AMD EPYC).", "r²SCAN relaxation of the glass in the DFT code, 6 runs (110 atoms): 93 to 789 s each on 16 vCPUs (AMD EPYC, Intel Xeon).", "levels of the glass in the DFT code, once with HSE06 and twice with dielectric-dependent PBE0, 6 runs (110 atoms): 239 to 396 s each on 16 vCPUs (AMD EPYC, Intel Xeon).", "melt and quench of the insulator on the channel with PET-MAD, 10 runs (287 atoms): 650 to 1,681 s each on 16 vCPUs (AMD EPYC, Intel Xeon).", "r²SCAN relaxation of the stack in the DFT code, 10 runs (377 atoms): 355 to 463 s each on 16 vCPUs (AMD EPYC)."]}